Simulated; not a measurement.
{"material": "amorphous As₃₂Ge₁₈S₅₀", "nominal_atomic_percent": {"As": 32.0, "Ge": 18.0, "S": 50.0}, "how_its_cells_were_made": "A learned potential (a NEP) cooled 6 melts of about 100 atoms (starting temperature 1200 K) at 0.7 K/ps, under 0.3 GPa, and another, PET-MAD, annealed them. VASP, in r²SCAN+rVV10 without spin, then relaxed each glass's atoms and volume at 0 K. The melts were cooled under a load, which was chosen to bring six trial glasses near their measured densities. So fast a quench leaves more disorder than a real glass has, and the composition may really crystallise or unmix.", "cell": "Number 6 of 6. One cell's values scatter about the glass's.", "atoms_in_the_cell": {"As": 32, "Ge": 18, "S": 50}, "structure": {"method": "A learned potential's quench, last relaxed in r²SCAN+rVV10 by our DFT code.", "cubic_cell_side_angstrom": 13.857, "positions_angstrom": {"As": [[12.55, 8.41, 11.01], [12.4, 10.87, 10.62], [5.35, 9.81, 0.18], [9.34, 13.16, 7.99], [2.48, 5.19, 10.66], [5.05, 11.84, 9.74], [12.27, 1.05, 13.39], [5.49, 0.26, 0.33], [6.67, 1.32, 4.99], [2.43, 1.17, 12.03], [10.04, 10.18, 8.66], [5.44, 10.52, 2.61], [11.49, 5.01, 2.55], [10.79, 13.11, 6.01], [9.52, 0.08, 11.54], [9.59, 6.6, 2.13], [1.24, 8.1, 11.3], [9.77, 8.48, 10.35], [1.97, 7.09, 9.13], [9.99, 2.1, 12.99], [7.43, 11.71, 7.22], [8.31, 4.47, 1.87], [3.01, 11.32, 2.66], [12.84, 0.54, 11.0], [8.24, 1.58, 7.75], [10.83, 1.54, 9.94], [12.53, 7.15, 8.91], [0.14, 4.31, 8.38], [8.67, 9.64, 6.67], [0.55, 2.44, 10.8], [12.89, 13.02, 7.32], [4.85, 8.35, 3.71]], "Ge": [[6.72, 5.85, 4.96], [3.82, 11.7, 7.57], [5.98, 5.88, 7.74], [3.9, 8.55, 8.87], [12.93, 10.58, 0.08], [12.08, 9.27, 7.7], [1.17, 2.7, 1.02], [7.92, 13.62, 2.16], [7.65, 7.16, 13.3], [2.13, 13.66, 6.1], [10.8, 11.69, 1.79], [1.6, 8.86, 1.38], [10.37, 10.74, 5.31], [5.96, 1.45, 11.99], [12.6, 4.21, 5.68], [5.88, 5.05, 11.21], [4.75, 7.72, 1.33], [0.96, 2.26, 3.89]], "S": [[7.36, 13.01, 4.21], [11.83, 3.84, 7.73], [1.08, 2.24, 8.6], [6.13, 0.92, 7.15], [2.93, 2.84, 13.51], [7.99, 5.62, 6.78], [10.35, 6.66, 9.18], [11.34, 5.74, 4.71], [6.72, 4.21, 3.5], [13.02, 11.79, 1.95], [1.51, 4.1, 2.75], [3.98, 12.56, 5.47], [7.05, 7.86, 4.03], [9.74, 6.5, 13.72], [2.66, 7.0, 0.87], [7.47, 6.61, 11.15], [6.14, 6.07, 0.7], [0.76, 4.96, 6.26], [0.21, 12.7, 5.43], [3.95, 10.06, 10.55], [2.4, 10.75, 0.5], [6.03, 7.96, 8.48], [4.7, 5.63, 5.93], [4.14, 1.65, 10.64], [10.72, 10.72, 13.6], [7.05, 10.92, 9.33], [10.48, 3.38, 11.21], [3.17, 9.65, 7.06], [2.26, 13.23, 8.27], [12.23, 9.49, 5.48], [0.7, 5.94, 11.85], [4.09, 6.12, 11.95], [13.18, 3.12, 13.69], [6.72, 3.46, 12.55], [1.85, 9.54, 3.5], [0.23, 11.35, 12.18], [2.47, 1.91, 5.48], [6.81, 1.64, 1.59], [13.56, 10.91, 8.59], [7.14, 12.54, 0.33], [7.57, 9.31, 13.79], [8.69, 2.14, 5.59], [12.68, 2.29, 4.53], [1.04, 0.8, 2.2], [9.67, 10.39, 3.17], [13.41, 8.45, 0.62], [10.14, 13.82, 1.9], [10.09, 3.24, 2.62], [7.41, 0.35, 10.67], [5.45, 4.25, 9.15]]}}, "density": {"method": "The volume that VASP's r²SCAN+rVV10 gave after the learned potential's quench.", "known_error": "It was about 4% under the measured density in 32 chalcogenide glasses and films.", "g_per_cm3": 3.31}, "thermal_conductivity": {"method": "Calculated by the harmonic theory of Allen and Feldman, in r²SCAN+rVV10 without spin, by our plane-wave PAW DFT code. That relaxed the cell's atoms again at its volume, to 0.003 eV/Å, and found its force constants by perturbation theory, at 300 eV and Γ. They were interpolated to 4×4×4 wavevectors. The long-ranged forces of the Born charges are left out in this cell, where the filled and empty levels at that k-point, which may be a defect's, lie within 0.5 eV, and the levels there are smeared by 0.05 eV. A mode's diffusivity sums its couplings to the others by the heat flux, and we gave that sum's delta function a Gaussian's standard deviation of 0.57 meV, which is four spacings of the lower half of the modes. The modes have Bose–Einstein statistics, and the structure is frozen at every temperature. Anharmonicity, the long free paths of sound waves, any electrons' heat and a film's interfaces are left out.", "known_error": "It usually reads low, and it failed its check on changes. For about 35 chalcogenide glasses and films at room temperature, it gave a median of about 0.75 of the measured value, and 0.6 to 1.15 for eight in ten. Most bulk selenides read about 0.7, as did Ge₂Sb₂Te₅, the best-measured film, while one laboratory's films and two Te-rich glasses mostly read high. It followed the changes among bulk Ge–Ga–Se glasses, but among like tellurides it did worse than assuming none. Other temperatures are unchecked, and many such glasses soften or crystallise below 600 K.", "at_300_k_w_per_m_k": 0.183, "along_x_y_and_z_at_300_k_w_per_m_k": [0.193, 0.136, 0.221], "by_temperature_w_per_m_k": {"100 K": 0.156, "150 K": 0.17, "200 K": 0.177, "250 K": 0.181, "300 K": 0.183, "400 K": 0.186, "500 K": 0.187, "600 K": 0.188}}, "run_times": ["r²SCAN+rVV10 relaxation, perturbation theory and Allen–Feldman sums in our DFT code (100 atoms): 732 s on 16 vCPUs (AMD EPYC)."]}